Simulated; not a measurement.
{"formula": "MoSe2", "space_group": "P6_3/mmc", "property": "a U for most anions' p and metals' d shells, and the gap", "method": {"name": "ACBN0, starting from the crystal as relaxed in r²SCAN+rVV10", "program": "Octopus 16.4; Quantum ESPRESSO 7.5", "run_in": "PBEsol+U by ACBN0", "as_run": ["Octopus calculated a U, less its J, for each shell below, from its own orbitals and occupations by ACBN0, self-consistently in PBEsol, without spin or spin–orbit coupling and with no atom moved."], "by_quantity": ["band gap: PBEsol with ACBN0's U's"], "in_general": "ACBN0 gives most anions' p shells and most metals' filled or filling d shells a U, from their Hartree–Fock energy, self-consistently in PBEsol without spin–orbit coupling. Its orbitals aren't orthogonalised, which can change gaps by 1 eV. A magnet starts from its ground state's order, and its orbitals' states aren't searched. On 67 crystals, four magnetic, our tests missed measured gaps by 0.5 eV on average, and by up to 2.4. Octopus calculates the U's and the bands, and Quantum ESPRESSO checks the gap with the same U's. Our own scripts read the gaps from them."}, "notes": ["Octopus calculated a U, less its J, for each shell below, from its own orbitals and occupations by ACBN0, self-consistently in PBEsol, without spin or spin–orbit coupling and with no atom moved.", "Hubbard U: Mo 4d 2.29 and Se 4p 3.82 eV. No other shell gets one. A state counts towards a U by its share on that shell, so the U is smaller, often by half, where the shell's band mixes with another.", "The band edges were sought on the k-mesh, and at the ground state's own edges and nearest valleys."], "values": {"band_gap_by_ACBN0_in_eV": 0.89, "mean_U_of_the_most_electronegative_anion's_p_shell_by_ACBN0_in_eV": 3.8}, "structure": {"cell": {"a": 3.305, "c": 13.092}, "sites": [["Mo", "2c", "1/3", "2/3", 0.25], ["Se", "4f", "1/3", "2/3", 0.6234]], "relaxed_in": "r²SCAN+rVV10", "starting_structure": "a calculated one from the Materials Project"}, "notes_on_the_results": {"notes": ["Band gap: those U's give 0.89 eV (Quantum ESPRESSO, which checks it, gives 0.90 eV). It is indirect, and the least direct one is 1.40 eV. In plain PBEsol, on the same structure, the gap is 0.84 eV."]}, "run_times": {"this_calculation": ["Octopus, PBEsol ACBN0 self-consistent DFT+U ground state with a second run without U (6 atoms, 32 k-points, 20×20×78 real-space grid): 5.7 min on 16 vCPUs (AMD EPYC)."]}}